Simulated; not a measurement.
{"formula": "CdP2", "space_group": "Pna2_1", "property": "lattice thermal conductivity", "of": {"temperature_K": 300}, "method": {"name": "the phonons' Boltzmann equation with three-phonon, four-phonon and isotope scattering, and wave-like tunnelling between branches, on forces from r²SCAN", "program": "The DFT code, phono3py 4.13 and FourPhonon 1.3, with our own scripts for the force constants", "known_error": "In our test of r²SCAN near 300 K on 44 crystals that are bonded in three dimensions, it lay typically 13% above single crystals' measured values and 50% above polycrystals', and one in ten was off by a factor of 2."}, "notes": ["The conductivity is a mean over directions, for the perfect lattice as it is at 0 K, whether or not that survives to this temperature.", "The force constants were fitted to the forces in 118 randomly displaced supercells, with Born charges found by perturbation theory with r²SCAN.", "The strongest bonds set the cubic forces' share, which says little of a loosely held atom.", "The carriers' medians are weighted by the heat that each mode carries, and that of the free path needn't be the product of the other two. These medians follow whichever modes still carry the heat, so more scattering can raise them.", "Branches are counted from the lowest at each wavevector.", "The phonons' mesh has 847 wavevectors, and a listed mode's share of the heat is that of all its equivalent wavevectors together. The modes nearest Γ also stand for the longer waves that the mesh misses, so their shares, and those of the lowest frequencies, depend on the mesh.", "Tunnelling between branches is in the conductivity, and is left out of the shares of the heat and of the medians. Tunnelling isn't calculated again for any figure in grains, with one isotope or without four-phonon scattering.", "The grains' walls are taken to scatter every phonon.", "Wavevectors q are in the reciprocal axes of the conventional cell.", "The remaining notes are on the crystal's structure and ground state.", "The gap in r²SCAN is typically 20 to 30% too narrow, by our tests."], "structure": {"cell": {"a": 9.932, "b": 5.434, "c": 5.202}, "sites": [["Cd", "4a", 0.1521, 0.101, 0], ["P", "4a", 0.0065, 0.7259, 0.1488], ["P", "4a", 0.1201, 0.441, 0.3456]], "relaxed_in": "r²SCAN", "starting_structure": "a measured one from the Crystallography Open Database"}, "values": {"conductivity_W_per_m_K": 9.3, "conductivity_by_axis_W_per_m_K": {"a": 9.0, "b": 8.8, "c": 10}, "isotopically_pure_conductivity_W_per_m_K": 9.4, "conductivity_in_100_nm_grains_W_per_m_K": 2.9, "lattice_thermal_diffusivity_mm2_per_s": 6.0, "isochoric_heat_capacity_MJ_per_m3_K": 1.55, "heat_carriers": {"median_free_path_nm": 340, "median_speed_km_per_s": 2.4, "median_lifetime_ps": 130, "percent_of_heat_capacity_that_carries_half_the_heat": 0.31}, "frequency_below_which_heat_is_carried_cm-1": {"50%": 31, "90%": 62}, "percent_of_heat_by_frequency_cm-1": {"0 to 20": 24, "20 to 40": 45, "40 to 60": 21, "60 to 80": 3, "80 to 100": 2, "100 to 120": 2, "over 120": 4}, "percent_of_heat_by_branch": {"1": 35, "2": 33, "3": 20, "4": 3, "5": 2, "6": 0, "7 to 36": 8}, "modes_that_carry_the_most_heat": [{"branch": 2, "at": "q = (1/7, 0, 0)", "equivalent_wavevectors": 2, "frequency_cm-1": 13, "speed_km_per_s": 2.7, "lifetime_ps": 830, "percent_of_heat": 3.6}, {"branch": 1, "at": "q = (1/7, 0, 1/11)", "equivalent_wavevectors": 4, "frequency_cm-1": 19, "speed_km_per_s": 2.4, "lifetime_ps": 440, "percent_of_heat": 3.0}, {"branch": 1, "at": "q = (1/7, 0, 0)", "equivalent_wavevectors": 2, "frequency_cm-1": 13, "speed_km_per_s": 2.7, "lifetime_ps": 720, "percent_of_heat": 3.0}, {"branch": 2, "at": "q = (0, 1/11, 0)", "equivalent_wavevectors": 2, "frequency_cm-1": 17, "speed_km_per_s": 3.0, "lifetime_ps": 430, "percent_of_heat": 2.7}, {"branch": 1, "at": "q = (1/7, 1/11, 1/11)", "equivalent_wavevectors": 8, "frequency_cm-1": 22, "speed_km_per_s": 2.3, "lifetime_ps": 240, "percent_of_heat": 2.7}, {"branch": 1, "at": "q = (0, 0, 1/11)", "equivalent_wavevectors": 2, "frequency_cm-1": 16, "speed_km_per_s": 2.6, "lifetime_ps": 510, "percent_of_heat": 2.7}, {"branch": 1, "at": "q = (0, 1/11, 1/11)", "equivalent_wavevectors": 4, "frequency_cm-1": 18, "speed_km_per_s": 2.2, "lifetime_ps": 440, "percent_of_heat": 2.6}, {"branch": 3, "at": "q = (0, 0, 1/11)", "equivalent_wavevectors": 2, "frequency_cm-1": 26, "speed_km_per_s": 4.4, "lifetime_ps": 170, "percent_of_heat": 2.6}], "heat_capacity_weighted_anharmonic_linewidth_percent_of_frequency": 1.1, "cubic_forces_at_classical_thermal_displacements_percent_of_harmonic": 18, "four_phonon_percent_of_heat_carrying_phonons_scattering": 9, "tunnelling_percent_of_conductivity": 1}, "measured": ["Measured on CdP2 (P43212): thermal conductivity 15 W/(m K) (single crystal, 300 K)."], "ground_state": {"method": "r²SCAN", "program": "dft", "energy_above_hull_meV_per_atom": 0, "magnetic_order": "none"}, "notes_on_the_results": {"notes": ["The conductivity would be 10% higher without four-phonon scattering, and 1% lower in the relaxation-time approximation.", "Our own correction for the longest sound waves, which phono3py's mesh samples poorly, gives 19% of the conductivity.", "A separate calculation of its harmonic spectrum, by frozen waves, found no imaginary mode at its own wavevectors."]}, "run_times": {"this_property": ["Drawing of randomly displaced supercells: 2 s on 4 vCPUs (Intel Xeon).", "r²SCAN single point, 118 runs: from 8 s (36 atoms, 12 k-points) to 62 s (60 atoms, 12 k-points) on 16 vCPUs, summing to 41 min.", "r²SCAN single point, 4 runs (36 atoms): from 29 s (6 k-points) to 32 s (8 k-points) on 4 vCPUs (AMD EPYC), summing to 2.0 min.", "r²SCAN DFPT permittivity and Born charges with their ground state (12 atoms, 75 k-points, 144-point k-mesh for the field's response in a reduced basis): 2.0 min on 16 vCPUs (AMD EPYC).", "phono3py and FourPhonon, phonon Boltzmann transport with three-phonon scattering and randomly sampled four-phonon processes, after a fit of force constants to given forces (12 atoms, 847 three-phonon q-points): 3.9 min on 16 vCPUs (Intel Xeon).", "Together these used 13 vCPU-hours."]}}